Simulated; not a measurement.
{"formula": "SrMgZnF6", "space_group": "P-31c", "property": "lattice thermal conductivity", "of": {"temperature_K": 300}, "method": {"name": "the phonons' Boltzmann equation with three-phonon, four-phonon and isotope scattering, and wave-like tunnelling between branches, on forces from r²SCAN", "program": "The DFT code, phono3py 4.13 and FourPhonon 1.3, with our own scripts for the force constants", "known_error": "In our test of r²SCAN near 300 K on 44 crystals that are bonded in three dimensions, it lay typically 13% above single crystals' measured values and 50% above polycrystals', and one in ten was off by a factor of 2."}, "notes": ["Mg and Zn are ordered here on sites with like surroundings, over which a real sample may mix them at random. The conductivity is the ordered model's. Scattering by disorder is left out, so the disordered alloy's may be several times lower, above all where it mixes unlike masses.", "The conductivity is a mean over directions, for the perfect lattice as it is at 0 K, whether or not that survives to this temperature.", "The force constants were fitted to the forces in 78 randomly displaced supercells, with Born charges found by perturbation theory with r²SCAN.", "The strongest bonds set the cubic forces' share, which says little of a loosely held atom.", "The carriers' medians are weighted by the heat that each mode carries, and that of the free path needn't be the product of the other two. These medians follow whichever modes still carry the heat, so more scattering can raise them.", "Branches are counted from the lowest at each wavevector.", "The phonons' mesh has 405 wavevectors, and a listed mode's share of the heat is that of all its equivalent wavevectors together. The modes nearest Γ also stand for the longer waves that the mesh misses, so their shares, and those of the lowest frequencies, depend on the mesh.", "Tunnelling between branches is in the conductivity, and is left out of the shares of the heat and of the medians.", "Wavevectors q are in the reciprocal axes of the conventional cell.", "The remaining notes are on the crystal's structure and ground state.", "The gap of a halide in r²SCAN is typically 25 to 35% too narrow, by our tests."], "caution": "Some of these results are doubtful; see the notes after them.", "values": {"conductivity_W_per_m_K": 3.6, "conductivity_by_axis_W_per_m_K": {"a": 3.9, "b": 3.9, "c": 3.1}, "isotopically_pure_conductivity_W_per_m_K": 3.6, "conductivity_in_100_nm_grains_W_per_m_K": 2.8, "conductivity_by_axis_within_one_100_nm_grain_W_per_m_K": {"a": 3.0, "b": 3.0, "c": 2.5}, "frequency_below_which_heat_is_carried_in_100_nm_grains_cm-1": {"50%": 60, "90%": 156}, "percent_of_heat_by_the_lowest_three_branches_in_100_nm_grains": 57, "lattice_thermal_diffusivity_mm2_per_s": 1.4, "isochoric_heat_capacity_MJ_per_m3_K": 2.56, "heat_carriers": {"median_free_path_nm": 18, "median_speed_km_per_s": 2.8, "median_lifetime_ps": 6.6, "percent_of_heat_capacity_that_carries_half_the_heat": 1.0}, "frequency_below_which_heat_is_carried_cm-1": {"50%": 55, "90%": 133}, "percent_of_heat_by_frequency_cm-1": {"0 to 40": 28, "40 to 60": 32, "60 to 80": 15, "80 to 100": 9, "100 to 120": 4, "120 to 140": 4, "140 to 160": 2, "160 to 180": 1, "180 to 200": 1, "over 200": 5}, "percent_of_heat_by_branch": {"1": 21, "2": 24, "3": 20, "4": 8, "5": 6, "6": 2, "7 to 54": 18}, "modes_that_carry_the_most_heat": [{"branch": 3, "at": "q = (1/9, 0, 0)", "equivalent_wavevectors": 6, "frequency_cm-1": 45, "speed_km_per_s": 5.4, "lifetime_ps": 16, "percent_of_heat": 7.1}, {"branch": 1, "at": "q = (1/9, 0, 1/5)", "equivalent_wavevectors": 12, "frequency_cm-1": 26, "speed_km_per_s": 2.8, "lifetime_ps": 34, "percent_of_heat": 6.7}, {"branch": 2, "at": "q = (1/9, 0, 1/5)", "equivalent_wavevectors": 12, "frequency_cm-1": 29, "speed_km_per_s": 3.5, "lifetime_ps": 18, "percent_of_heat": 5.7}, {"branch": 3, "at": "q = (1/9, 0, 1/5)", "equivalent_wavevectors": 12, "frequency_cm-1": 56, "speed_km_per_s": 5.1, "lifetime_ps": 8.1, "percent_of_heat": 5.1}, {"branch": 2, "at": "q = (1/9, 0, 0)", "equivalent_wavevectors": 6, "frequency_cm-1": 29, "speed_km_per_s": 3.5, "lifetime_ps": 23, "percent_of_heat": 4.2}, {"branch": 2, "at": "q = (1/9, 0, 2/5)", "equivalent_wavevectors": 12, "frequency_cm-1": 46, "speed_km_per_s": 3.7, "lifetime_ps": 8.1, "percent_of_heat": 2.1}, {"branch": 2, "at": "q = (2/9, 0, 1/5)", "equivalent_wavevectors": 12, "frequency_cm-1": 54, "speed_km_per_s": 3.6, "lifetime_ps": 8.6, "percent_of_heat": 2.1}, {"branch": 3, "at": "q = (0, 0, 1/5)", "equivalent_wavevectors": 2, "frequency_cm-1": 30, "speed_km_per_s": 4.5, "lifetime_ps": 22, "percent_of_heat": 1.9}], "heat_capacity_weighted_anharmonic_linewidth_percent_of_frequency": 3.2, "cubic_forces_at_classical_thermal_displacements_percent_of_harmonic": 22, "four_phonon_percent_of_heat_carrying_phonons_scattering": 9, "tunnelling_percent_of_conductivity": 13}, "structure": {"cell": {"a": 5.268, "c": 10.397}, "sites": [["Sr", "2b", 0, 0, 0], ["Mg", "2c", "1/3", "2/3", 0.25], ["Zn", "2d", "2/3", "1/3", 0.25], ["F", "12i", 0.0065, 0.3696, 0.1439]], "relaxed_in": "r²SCAN", "starting_structure": "a calculated one from the Alexandria database"}, "ground_state": {"method": "r²SCAN", "program": "dft", "energy_above_hull_meV_per_atom": 17, "magnetic_order": "none"}, "notes_on_the_results": {"notes": ["The conductivity would be 9% higher without four-phonon scattering, and unchanged in the relaxation-time approximation.", "Our own correction for the longest sound waves, which phono3py's mesh samples poorly, gives 12% of the conductivity.", "The grains' walls are taken to scatter every phonon. The conductivity in grains includes 0.46 W/(m K) of tunnelling, which was calculated again with the walls' scattering added to the modes' widths. The values by axis within one grain include tunnelling.", "Tunnelling isn't calculated again for the mean values without four-phonon scattering and with one isotope of each element, but is held at 0.46 W/(m K).", "By the fitted force constants, the lowest optical mode at Γ is 84 cm⁻¹, moving the atoms mostly perpendicular to c, with 56% of its kinetic energy on F, 34% on Zn and 10% on Mg; and the lowest mode of the waves that double the cell, at M, is 27 cm⁻¹, moving the atoms mostly perpendicular to c, with 46% of its kinetic energy on Sr, 33% on F and 16% on Zn. Under 40 cm⁻¹ the fit can be off by tens of cm⁻¹, and can hide a weak instability. A mode can be low because its atoms are heavy, so these shares needn't show which atom is held most loosely.", "A separate calculation of its harmonic spectrum, by frozen waves, found no imaginary mode at its own wavevectors."]}, "run_times": {"this_property": ["Drawing of randomly displaced supercells: 2 s on 4 vCPUs (AMD EPYC).", "r²SCAN single point, 42 runs: from 12 s (54 atoms, 3 k-points) to 26 s (90 atoms, 2 k-points) on 4 vCPUs (AMD EPYC), summing to 14 min.", "r²SCAN single point, 40 runs: from 7 s (72 atoms, 6 k-points) to 20 s (90 atoms, 2×2×2 k-mesh) on 16 vCPUs, summing to 8.3 min.", "r²SCAN DFPT permittivity and Born charges with their ground state (18 atoms, 48 k-points, further k-points of its own for the field's response): 14 s on 16 vCPUs (AMD EPYC).", "phono3py and FourPhonon, phonon Boltzmann transport with three-phonon scattering and randomly sampled four-phonon processes, after a fit of force constants to given forces (18 atoms, 405 three-phonon q-points): 3.5 min on 16 vCPUs (AMD EPYC).", "Together these used 4.1 vCPU-hours."]}}